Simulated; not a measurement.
{"formula": "C16H16O4S", "space_group": "P-1", "property": "relaxed structure and formation energy", "method": {"name": "r²SCAN+rVV10", "program": "dft", "known_error": "On molecular and organic crystals with hydrogen in our tests, none with a Hubbard U, it put 14 formation energies 0.1 eV per atom below their measured enthalpies, and made volumes 5% too small, on average. Its competing phases and elements may have used any of our builds. Put on one zero, their energies agreed within 0.13 meV per atom in nine of ten, but about one magnetic run in fifty ended in another state."}, "notes": ["The hull is built from a list of measured and predicted phases of these elements, in the same method. Most of those were relaxed by a learned potential and then loosely by DFT, which in a few left the potential's cell as it was.", "The formation energy leaves out zero-point energy, which matters with so much hydrogen.", "The cohesive energy is relative to free atoms, and not to free molecules.", "An organic compound can lie far above the hull and still keep, since its bonds change only over high barriers.", "The groups are judged by their atoms' distances, and leave out bonds to metals.", "A label such as C1 counts that element's sites, in the structure's order.", "The formation energy is relative to graphite, H₂ molecules, O₂ molecules and orthorhombic S₈.", "Our list of phases has no other structure of this formula, so none was compared.", "In a crystal of molecules, the gap in r²SCAN+rVV10 was typically 35 to 45% narrower than by G₀W₀ in our tests."], "structure": {"cell": {"a": 7.185, "b": 7.435, "c": 14.144, "alpha": 96.5, "beta": 90.2, "gamma": 116.25}, "sites": [["C", "2i", 0.0221, 0.0632, 0.1809], ["C", "2i", 0.0222, 0.844, 0.892], ["C", "2i", 0.0435, 0.3719, 0.8099], ["C", "2i", 0.0911, 0.2478, 0.7291], ["C", "2i", 0.1402, 0.3185, 0.0727], ["C", "2i", 0.1445, 0.0913, 0.7671], ["C", "2i", 0.2292, 0.1333, 0.2129], ["C", "2i", 0.2348, 0.9122, 0.9354], ["C", "2i", 0.2517, 0.6221, 0.392], ["C", "2i", 0.2938, 0.6004, 0.485], ["C", "2i", 0.3443, 0.3873, 0.1068], ["C", "2i", 0.3893, 0.2917, 0.1761], ["C", "2i", 0.3533, 0.1447, 0.5183], ["C", "2i", 0.3988, 0.1219, 0.6105], ["C", "2i", 0.4053, 0.7625, 0.3434], ["C", "2i", 0.4903, 0.7162, 0.5296], ["H", "2i", 0.0383, 0.8246, 0.3248], ["H", "2i", 0.0964, 0.7203, 0.1554], ["H", "2i", 0.024, 0.4955, 0.7842], ["H", "2i", 0.1038, 0.3908, 0.0182], ["H", "2i", 0.0993, 0.5267, 0.3575], ["H", "2i", 0.1711, 0.4396, 0.8647], ["H", "2i", 0.1728, 0.4887, 0.5214], ["H", "2i", 0.2245, 0.3477, 0.6926], ["H", "2i", 0.2672, 0.0647, 0.2688], ["H", "2i", 0.1983, 0.0561, 0.4853], ["H", "2i", 0.2895, 0.1662, 0.8111], ["H", "2i", 0.4002, 0.841, 0.0153], ["H", "2i", 0.3743, 0.7817, 0.271], ["H", "2i", 0.4672, 0.5144, 0.079], ["H", "2i", 0.5476, 0.3387, 0.2027], ["H", "2i", 0.4767, 0.3036, 0.3986], ["O", "2i", 0.0182, 0.8396, 0.6051], ["O", "2i", 0.2552, 0.7798, 0.9836], ["O", "2i", 0.2814, 0.8216, 0.7139], ["O", "2i", 0.3805, 0.08, 0.93], ["S", "2i", 0.2005, 0.942, 0.6702]], "relaxed_in": "r²SCAN+rVV10", "before_relaxation": {"source": "a measured one from the Crystallography Open Database", "space_group": "P-1", "cell": {"a": 7.48, "b": 7.512, "c": 14.485, "alpha": 94.63, "beta": 91.81, "gamma": 116.02}, "sites": [["C", "2i", 0.0049, 0.0674, 0.1857], ["C", "2i", 0.0374, 0.847, 0.8897], ["C", "2i", 0.0687, 0.3674, 0.806], ["C", "2i", 0.1063, 0.2462, 0.7269], ["C", "2i", 0.1199, 0.3069, 0.0729], ["C", "2i", 0.1556, 0.0853, 0.7626], ["C", "2i", 0.2037, 0.1377, 0.2185], ["C", "2i", 0.2418, 0.9146, 0.9342], ["C", "2i", 0.2653, 0.6291, 0.3886], ["C", "2i", 0.3016, 0.6061, 0.4792], ["C", "2i", 0.3145, 0.3721, 0.1071], ["C", "2i", 0.3568, 0.2865, 0.1798], ["C", "2i", 0.3613, 0.1473, 0.5214], ["C", "2i", 0.3998, 0.1215, 0.6118], ["C", "2i", 0.414, 0.7669, 0.3421], ["C", "2i", 0.487, 0.7172, 0.5241], ["H", "2i", 0.0112, 0.8161, 0.3163], ["H", "2i", 0.0538, 0.7142, 0.1681], ["H", "2i", 0.0592, 0.4796, 0.783], ["H", "2i", 0.0922, 0.3662, 0.024], ["H", "2i", 0.14, 0.5515, 0.3582], ["H", "2i", 0.1768, 0.4136, 0.8531], ["H", "2i", 0.2001, 0.5148, 0.5103], ["H", "2i", 0.2163, 0.3339, 0.6939], ["H", "2i", 0.234, 0.0822, 0.2682], ["H", "2i", 0.2347, 0.0743, 0.4915], ["H", "2i", 0.2763, 0.1521, 0.8049], ["H", "2i", 0.3736, 0.8305, 0.0082], ["H", "2i", 0.3893, 0.7842, 0.281], ["H", "2i", 0.4172, 0.4737, 0.081], ["H", "2i", 0.4882, 0.3289, 0.2027], ["H", "2i", 0.4896, 0.299, 0.4144], ["O", "2i", 0.0334, 0.8469, 0.6049], ["O", "2i", 0.26, 0.7837, 0.9835], ["O", "2i", 0.283, 0.8211, 0.7117], ["O", "2i", 0.3803, 0.078, 0.9292], ["S", "2i", 0.2071, 0.9429, 0.6691]]}}, "values": {"formation_energy_eV_per_atom": -0.241, "energy_above_hull_meV_per_atom": 175, "cohesive_energy_eV_per_atom": 4.98, "band_gap_eV": 3.48, "gap_is_direct": false, "least_direct_gap_eV": 3.52, "density_g_per_cm3": 1.5, "volume_Å3_per_atom": 9.08, "magnetic_order": "none", "covalent_groups_of_non_metals_per_formula_unit": {"C16H16O4S": 1}, "dimensions_of_bonding": 0, "is_polar": false, "nearest_neighbours_Å": {"H–O": 1.01, "C–H": 1.08, "C–O": 1.23, "C–C": 1.39, "O–S": 1.45}, "neighbours": {"C1 and C2": "3 C at 1.40 to 1.51 Å", "C3": "3 H at 1.09 Å and 1 C at 1.52 Å", "C4": "2 H at 1.09 Å (106° apart) and 2 C at 1.52 and 1.53 Å (C–C–C 111°)", "C5, C7, C9, C10, C11, C12, C13, C15 and C16": "1 H at 1.08 to 1.09 Å and 2 C at 1.39 to 1.40 Å (C–C–C 119 to 122°)", "C6": "1 H at 1.09 Å, 2 C at 1.51 and 1.53 Å (C–C–C 116°) and 1 S at 1.82 Å", "C8": "2 O at 1.23 and 1.32 Å (122° apart) and 1 C at 1.48 Å", "C14": "2 C at 1.39 Å (122° apart) and 1 S at 1.76 Å", "H1, H2, H3, H4, H5, H6, H7, H8, H9, H10, H11, H13, H14, H15 and H16": "1 C at 1.08 to 1.09 Å", "H12": "1 O at 1.01 Å, facing 1 O at 1.58 Å (O–H···O 175°)", "O1 and O3": "1 S at 1.45 Å", "O2": "1 H at 1.01 Å and 1 C at 1.32 Å", "O4": "1 C at 1.23 Å", "S": "2 O at 1.45 Å (119° apart) and 2 C at 1.76 and 1.82 Å"}, "lowest_mixture_of_other_formulas": [{"formula": "C", "share_of_atoms": 0.378}, {"formula": "H2O", "space_group": "R-3", "share_of_atoms": 0.324, "formation_energy_eV_per_atom": -1.067, "structure_is_from": "the Materials Project"}, {"formula": "CH4", "space_group": "I-43m", "share_of_atoms": 0.27, "formation_energy_eV_per_atom": -0.258, "structure_is_from": "the Materials Project"}, {"formula": "S", "share_of_atoms": 0.027}], "energy_above_that_mixture_meV_per_atom": 175}, "measured": ["Measured at an unlisted temperature: a = 7.480 Å, b = 7.512 Å, c = 14.485 Å, α = 94.63°, β = 91.81° and γ = 116.02° (Acta Crystallographica C, 2002; COD 2012712). The relaxed volume is 7.5% smaller. In the measured cell, the relaxed fractional coordinates put every atom but H within 0.24 Å of its measured place, and every H within 0.42 Å. A measured place of H is often rough, above all where it was found with X-rays, which hardly see H and put it too near the atom that it is bonded to."], "notes_on_the_results": {"notes": ["DFT reaches this structure both by itself and after a learned potential has taken the relaxation's first steps. No distortion of lower symmetry was looked for, except any that an order of spins or orbitals brings, so the crystal may be unstable against one.", "Its volume ends 8% smaller than in the measured structure from which it began. The calculation leaves out thermal and zero-point expansion.", "The strongest bonds, judged by their lengths, form separate C₁₆H₁₆O₄S groups, and the shortest contact between those is H–O at 1.58 Å. Between atoms other than H it is O–O at 2.59 Å.", "No moments survive from a start with parallel spins.", "The band gap is indirect, from the zone-boundary point k = (0.5, −0.5, 0) to the zone-boundary point k = (0, 0, 0.5). The least direct gap lies at the zone-boundary point k = (0.5, −0.5, 0). Here k is in the reciprocal axes of the conventional cell."]}, "run_times": {"relaxation_and_ground_state": ["The learned potential PET-MAD, first guess at the structure, which DFT may not use (74 atoms): 66 s on 4 vCPUs (AMD EPYC).", "r²SCAN+rVV10 single point, 2 runs (74 atoms, 18 k-points, spin-polarised): 28 to 41 s each on 16 vCPUs (Intel Xeon).", "r²SCAN+rVV10 relaxation, 4 runs (74 atoms): from 26 s (18 k-points, 2 steps) to 56 s (72 k-points, 2 steps) on 16 vCPUs (Intel Xeon), summing to 2.9 min.", "r²SCAN+rVV10 single point with band energies, 2 runs (74 atoms, 18 k-points): 20 s (bands at 30 k-points) and 64 s (bands at 70 k-points) on 16 vCPUs (Intel Xeon).", "Together these used 91 vCPU-minutes."]}}